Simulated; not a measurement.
{"step": "SiH3CH3* → CH3* + SiH3*", "covered_by": "N(CH3)2*, 5 in the cell, or 3.7 a nm²", "face": "Mo₃Si(110)", "about": "Part of a network of reactions for the thermal atomic layer deposition of Mo3Si on itself. The slab was cut from the crystal at rev-vdW-DF2's lattice (a = 4.891 Å), and is 6.7 Å thick, with its lowest 44% of atoms held and Si outermost. In rev-vdW-DF2 it had the lowest surface energy of 15 endings of 5 low-index faces that aren't polar, each in its smallest cell, at chemical potentials midway between those of the film's equilibria with its two neighbouring solids. In rev-vdW-DF2's tests of this slab with Cl, CO and an adatom, a finer k-mesh than the energies' moved an energy of adsorption by up to 0.008 eV (0.5%), a wider cell (where the site was the same) by 0.005 eV (0.3%), and more held layers by 0.05 eV (3.1%), where the percentages are of those energies' mean size.", "method": "Plane-wave PAW DFT in our DFT code. rev-vdW-DF2 made the structures and vibrations, from starts that learned potentials proposed, and r²SCAN+rVV10, optB88-vdW and RPBE are single points on those structures. optB88-vdW is close kin to rev-vdW-DF2, so their agreement shows little. RPBE has no dispersion, so it binds large fragments too weakly, to the slab and to each other. A star marks what is adsorbed. Energies are electronic, with no zero-point energy unless they say so. PET-MAD ran with D3 dispersion. The slab is Mo48Si24, with its lowest 32 atoms held, in a cell of 1.35 nm² by 25 Å, with a dipole correction. Its k-mesh is 2×2 shifted for structures and 3×3 shifted for energies, which are extrapolated from a Gaussian smearing of 0.2 eV. Each energy had a search for lower electronic states. rev-vdW-DF2's also tested for a magnet, and the other methods have spin only where it found one. In a bond or a structure the slab's atoms are marked (s) and the layer's (l), and z is from the slab's highest atom under the layer alone. Atoms count as bonded within 1.22 times the sum of their covalent radii plus 0.1 Å, and hollows of different stacking aren't told apart. Wavenumbers are with the slab held still, so by the reduced mass the stretch of a bond to one of its atoms is too low, by up to about half where that atom is much the lighter. The layer is held still too, so the stretch of a heavy atom's bond to one of its light atoms can be several times too low. The layer's copies are spectators, and whatever the equation names is added to them. Every structure has that same count, which stay whole on the slab but are arranged anew, and its energy is taken against the layer alone, as its own search arranged it, which needn't be the lowest way. What is added can squeeze the spectators into the rest of a small cell, which can cost more than on a wide face at this coverage. Only a metal atom that is added, bare or in a complex, may bond to spectators, and not if one of its ligands is their like. Any other bond to one counts as another species, and so as another step. Whether such a layer would form, or last at a process's temperature, isn't tested here. Each reactant and product is at its lowest found, in a cell of its own with the whole layer. But SiH3CH3* was sought by landing the free molecule, so a lower form may lie behind a barrier. A path may pass through such a form, and the values still count from the given one.", "the_layer_alone_in_rev-vdW-DF2": {"copies_by_their_bonds": {"N to 1 Mo and 1 Si": 3, "N to 1 Si": 2}}, "search": "The learned potential PET-MAD began 18 scans and 40 guesses with the bonds half made, tried tops in 112 further arrangements of the spectators, and refined the lowest. DFT tried 2 of its lowest paths, and a lower one may exist. Moves between sites, of the spectators too, are taken to be faster than the step.", "known_errors": ["Against 15 barriers of small molecules on Ru, Rh, Ir and NiAl, derived from measurements (three are those of functionals that match molecular beams, one of them RPBE), the mean absolute error was 0.41 eV (46% of the mean size) in rev-vdW-DF2, 0.50 (55%) in r²SCAN+rVV10, 0.35 (39%) in optB88-vdW and 0.16 (18%) in RPBE. On average rev-vdW-DF2 put the 7 from the gas 0.56 eV (77%) too low, the 5 splittings on the surface 0.29 eV (31%) too low and the 3 recombinations 0.28 eV (22%) too high. In rev-vdW-DF2, 29 differences between them of over 0.2 eV (0.87 on average) were 58% off, and 86% had the right sign. So rev-vdW-DF2 missed our pass mark (0.2 eV and 25%, with differences under 50% off and 85% right in sign). RPBE met it. Trends between faces are barely tested. No measured case had a halogen, a precursor or a large ligand, or was on Mo or a silicide.", "That check is of clean faces. Among spectators only two values were checked, water's binding among O on Ru and CO's barrier to burning among O on Rh (with 0.44 of a layer, against the measured 0.5), and the mean absolute error was 0.18 eV (20% of the mean size) in rev-vdW-DF2, 0.33 (37%) in r²SCAN+rVV10, 0.18 (21%) in optB88-vdW and 0.27 (30%) in RPBE. These are too few for a pass.", "A lower arrangement may exist. A fragment that is no step's reactant has seldom had such a start.", "Of 161 random states and tops on covered faces, a search twice as long from another seed found one lower by over 0.1 eV for 29 (18%), by 1.12 eV at most, and only a higher one for 25. It found one for 1 of the 2 that had none.", "In 14 random cases with no spin in the narrower cells, VASP's r²SCAN+rVV10 gave the saddles' heights over their two ends within 0.008 eV of this program's on average (1.0% of their mean size), and 0.04 eV at worst."], "outcome": "The top is a saddle that was converged on DFT's forces, with a negative curvature along its mode. DFT relaxations from its two sides gave the structures before and after it. Those could stop at 0.05 eV/Å, so either may be a shelf and no true minimum.", "top_above_the_reactants_eV": {"covered": {"rev-vdW-DF2": 1.2, "r²SCAN+rVV10": 1.2, "optB88-vdW": 1.36, "RPBE": 1.77, "range": "0.57 eV, 41% of their mean size (0.16 eV without RPBE)"}, "clean": {"rev-vdW-DF2": 0.89, "r²SCAN+rVV10": 0.88, "optB88-vdW": 0.96, "RPBE": 0.99}}, "top_above_the_free_molecule_eV": {"covered": {"rev-vdW-DF2": 0.16, "r²SCAN+rVV10": -0.05, "optB88-vdW": 0.28, "RPBE": 1.4, "range": "1.45 eV, 307% of their mean size (0.33 eV without RPBE)", "signs": "differ"}, "clean": {"rev-vdW-DF2": -0.54, "r²SCAN+rVV10": -0.66, "optB88-vdW": -0.34, "RPBE": 0.24}}, "top_above_the_products_eV": {"covered": {"rev-vdW-DF2": 0.46, "r²SCAN+rVV10": 0.43, "optB88-vdW": 0.57, "RPBE": 0.35, "range": "0.22 eV, 49% of their mean size (0.14 eV without RPBE)"}, "clean": {"rev-vdW-DF2": 0.71, "r²SCAN+rVV10": 0.72, "optB88-vdW": 0.74, "RPBE": 0.76}}, "reaction_energy_eV": {"covered": {"rev-vdW-DF2": 0.74, "r²SCAN+rVV10": 0.78, "optB88-vdW": 0.79, "RPBE": 1.42, "range": "0.68 eV, 73% of their mean size (0.05 eV without RPBE)", "signs": "agree"}, "clean": {"rev-vdW-DF2": 0.18, "r²SCAN+rVV10": 0.16, "optB88-vdW": 0.22, "RPBE": 0.23}}, "rise_of_the_top_from_the_clean_face_eV": {"rev-vdW-DF2": 0.7, "r²SCAN+rVV10": 0.61, "optB88-vdW": 0.62, "RPBE": 1.16, "range": "0.55 eV, 71% of their mean size (0.09 eV without RPBE)", "signs": "agree"}, "entrance": "PET-MAD pressed the molecule through the layer onto the slab and lifted it off in several ways, and DFT relaxed only the highest point of the lowest one or two, with the height of its centre held and springs that keep its bonds from stretching far, which can raise it. A point whose layer then moved by over 0.8 Å is passed over, so the easiest way in may be lower. It lay 2.5 Å from the slab, and at 0.08 eV against the free molecule in rev-vdW-DF2. So no clear barrier over the gas was seen, but the potential may hide one further in. The layer moved by up to 0.4 Å in that relaxation, so a point further in may lie higher.", "rates": {"about": "By transition-state theory, at kT/h over the highest in free energy of the top and the two sides, with no tunnelling, diffusion or count of equivalent paths. Where two fragments meet, a constant is per site, and is to be multiplied by both coverages. The adsorbate's atoms vibrate harmonically on a rigid slab, with imaginary modes and those under 50 cm⁻¹ raised to that, which understates the entropy of what is loosely bound. They leave out the layer's own vibrations and the entropy of its arrangements.", "°C": [200, 300, 400], "forward": {"rev-vdW-DF2_zero_point_change_to_the_top_eV": -0.04, "rev-vdW-DF2_prefactor_over_the_top_at_300_°C_per_s": "2.5e+12", "log10_rate_constant_per_s": {"rev-vdW-DF2": [0.0, 2.2, 3.7], "r²SCAN+rVV10": [0.0, 2.2, 3.7], "optB88-vdW": [-1.8, 0.7, 2.5], "RPBE": [-6.1, -2.8, -0.5], "range": [6.1, 5.0, 4.2], "range_without_RPBE": [1.8, 1.5, 1.2]}}, "backward": {"rev-vdW-DF2_zero_point_change_to_the_top_eV": -0.03, "rev-vdW-DF2_prefactor_over_the_top_at_300_°C_per_s": "3.1e+12", "log10_rate_constant_per_s": {"rev-vdW-DF2": [7.9, 8.7, 9.3], "r²SCAN+rVV10": [8.2, 9.0, 9.5], "optB88-vdW": [6.7, 7.7, 8.4], "RPBE": [9.0, 9.6, 10.1], "range": [2.3, 1.9, 1.7], "range_without_RPBE": [1.5, 1.3, 1.1]}}, "from_the_gas": {"about": "Of an ideal gas that is trapped at every collision, and then either leaves or takes this step, on 15 sites a nm². It assumes a free way to where the path begins, which may be a ready hole in the layer, so the real chance may be orders of magnitude lower.", "collisions_per_site_and_s_at_10_Pa": [12000.0, 11000.0, 10000.0], "log10_chance_per_collision_if_the_way_in_is_free": {"rev-vdW-DF2": [-6.6, -6.3, -6.0], "r²SCAN+rVV10": [-4.4, -4.4, -4.4], "optB88-vdW": [-8.0, -7.4, -6.9], "RPBE": [-19.8, -17.2, -15.3], "range": [15.4, 12.8, 10.9], "range_without_RPBE": [3.6, 3.0, 2.5]}}}, "in_rev-vdW-DF2": {"apart": {"SiH3CH3*": "Si to 2 Mo and 2 Si; H to 1 Mo (×2)", "CH3*": "C to 1 Si", "SiH3*": "Si to 2 Mo and 2 Si; H to 1 Mo"}, "along_the_path": {"before": {"eV_against_the_top_on_the_structures_mesh": -1.07, "parting_C1–Si5_Å": 1.9, "bonded": "Si to 2 Mo and 2 Si; H to 1 Mo (×2)"}, "top": {"eV_against_the_top_on_the_structures_mesh": 0.0, "parting_C1–Si5_Å": 2.27, "bonded": "C to 1 Si; Si to 2 Mo and 2 Si; H to 1 Mo (×2)"}, "after": {"eV_against_the_top_on_the_structures_mesh": -0.56, "parting_C1–Si5_Å": 3.16, "bonded": "C to 1 Si; Si to 2 Mo and 2 Si; H to 1 Mo (×2)"}}, "at_the_top": {"bonds_to_the_slab_Å": {"C1–Si(s)": [2.17], "Si5–Si(s)": [2.48, 2.63], "Si5–Mo(s)": [2.49, 2.52], "H6–Mo(s)": [1.82], "H7–Mo(s)": [1.81]}, "own_bonds_Å": {"C1–H2": 1.1, "C1–H3": 1.1, "C1–H4": 1.1, "C1–Si5": 2.27, "Si5–H6": 1.69, "Si5–H7": 1.72, "Si5–H8": 1.5}, "bader_charge_e": -0.64, "bader_charges_e": {"C1": -0.67, "H2": 0.02, "H3": 0.02, "H4": 0.05, "Si5": 1.58, "H6": -0.52, "H7": -0.49, "H8": -0.63}, "work_function_eV": {"the_layer_alone": 3.42, "with_it": 3.44}, "wavenumbers_cm-1": "304i 173 182 197 222 332 364 586 600 631 680 697 718 1067 1166 1175 1373 1390 1550 1579 2111 2919 2974 3043", "to_the_nearest_spectators_Å": ["H6–H(l) 2.05", "H3–H(l) 2.17", "H2–H(l) 2.21"], "structure_Å": "C1 0.00 0.00 2.04; H2 0.24 -0.92 2.58; H3 -0.58 0.69 2.67; H4 0.95 0.53 1.86; Si5 -2.02 -0.68 1.25; H6 -1.41 -2.25 1.12; H7 -2.56 0.96 1.11; H8 -2.53 -0.81 2.65; Si(s) -0.06 -0.08 -0.13; Mo(s) -1.65 -2.24 -0.69; Mo(s) -2.50 0.80 -0.69; Si(s) -4.09 -1.39 -0.20; H(l) -2.15 -4.03 1.82; H(l) 0.60 2.45 3.15; H(l) 1.12 -2.90 2.13"}}, "run_times": ["a search for a fragment's layers with the learned potential PET-MAD (162 atoms): 3,865 s on 16 vCPUs (AMD EPYC).", "anneals by molecular dynamics, and relaxations with a learned potential, and not DFT (117 atoms): 123 s on one shared H100.", "relaxations with a learned potential, and not DFT (117 atoms): 2 s on one shared H100.", "rev-vdW-DF2 relaxation of a slab in our DFT code, 5 runs (117 atoms): 153 to 496 s each on 16 vCPUs (AMD EPYC, Intel Xeon).", "rev-vdW-DF2 single point on a slab in our DFT code, with a search for lower electronic states, 3 runs (117 to 125 atoms): 30 to 734 s each on 16 vCPUs (AMD EPYC, Intel Xeon).", "a search for a fragment's poses with the learned potential PET-MAD (80 atoms): 609 s on 16 vCPUs (AMD EPYC).", "a search for a step's saddles with the learned potential PET-MAD, 2 runs (80 to 125 atoms): 945 to 1,982 s each on 16 vCPUs (AMD EPYC).", "a search for a fragment's poses among spectators with the learned potential PET-MAD (125 atoms): 1,544 s on 16 vCPUs (AMD EPYC).", "rev-vdW-DF2 search for a saddle and its ends in our DFT code, with the learned potential PET-MAD choosing the steps (125 atoms): 1,215 s on 16 vCPUs (Intel Xeon).", "r²SCAN+rVV10 single point on a slab in our DFT code, with a search for lower electronic states, 2 runs (117 to 125 atoms): 160 to 456 s each on 16 vCPUs (AMD EPYC, Intel Xeon).", "optB88-vdW single point on a slab in our DFT code, with a search for lower electronic states, 2 runs (117 to 125 atoms): 75 to 279 s each on 16 vCPUs (AMD EPYC, Intel Xeon).", "RPBE single point on a slab in our DFT code, with a search for lower electronic states, 2 runs (117 to 125 atoms): 63 to 117 s each on 16 vCPUs (AMD EPYC, Intel Xeon).", "rev-vdW-DF2 force constants of an adsorbate by finite differences in our DFT code, 2 runs (125 atoms): 623 to 714 s each on 16 vCPUs (Intel Xeon)."]}